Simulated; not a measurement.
{"subject": "A step of wet etching: the Si–O bond of Si(OSiH₃)₂Cl–OSiH₃, attacked in water by HF₂⁻, with 3 further water molecules", "context": "The cluster is a free molecule that stands for one site of SiO₂, with no lattice to hold it. The etchant is met in buffered and dilute HF. Clusters and etchants are crossed systematically, so this needn't be a workable etch, and one step's rate isn't a film's etch rate.", "cluster_smiles": "[SiH3]O[Si:1](Cl)(O[SiH3])[O:2][SiH3]", "etchant_smiles": "[F-:3].F", "numbered_atoms": "1 is the centre, 2 leaves it, and 3 or an atom like it attacks. Protons on N, O, S and halogens are free to move, so the names are of the starting forms.", "total_charge": -1, "method": {"search": "A learned potential (OrbMol-v2), with a correction for the solvent that we fitted to DFT, searched at random for the complexes, intermediates and saddles, with protons passing directly or by way of the other molecules. It kept only paths on which the named etchant breaks the named bond, though a water may bind the centre too, and which leave the cluster's other bonds whole. So an attack by another of the molecules, on another bond or on a capping group may be faster. Most of that search ran on a quicker network that we taught to copy the potential, which then refined the lowest. All structures are closed shells, so no path by way of radicals, or of the solid's own electrons and holes, was searched.", "structures_and_vibrations": "B3LYP-D4 in PySCF, in a C-PCM continuum of water with SMD's radii (but at least 2 Å for metals), then converged the lowest candidates, followed each saddle downhill to both its ends by relaxations in short steps, and gave the vibrations, by differences of its forces. Its basis is def2-SVP on H to F, and def2-TZVP on heavier atoms without the main groups' f functions, with diffuse functions on N, chalcogens and halogens. Every structure, vibration and energy here is from DFT or beyond. ", "energies": "Final energies are single points by PySCF, in the def2-TZVPD basis with density fitting, in SMD's continuum of water at 25 °C, with SMD18's radii for Br and I and at least 2 Å for each metal. Elements past Kr have def2's scalar-relativistic core potentials, and there is no other relativity, no spin–orbit coupling and no counterpoise correction. The second continuum is C-PCM, with 1.2 times the van der Waals radii (1.32 Å for H, and at least 2.4 Å for metals) and no surface tensions. The values in a vacuum are on the same structures. There most ions with two or more negative charges don't bind their last electrons, which only the basis holds in. CCSD(T) is a composite estimate of its basis limit in a vacuum, with ωB97M-V's solvation energy added: Hartree–Fock in quadruple zeta, MP2's correlation extrapolated from triple and quadruple zeta (both by PySCF), and Psi4's DLPNO-CCSD(T) less its local MP2 in triple zeta, with its normal cut-offs, but for a tight one on pairs and looser ones on triples. The bases are jun-cc-pV(n+d)Z for H, B to F and Al to Cl, cc-pwCVnZ for the d block, and aug-cc-pwCVnZ less its highest diffuse shell for the heavier p block, with core potentials from Cu on. The d block's outer cores and the heavier p block's d shells are correlated, and other cores are frozen. On 14 small reactions of ours, the local approximation was 0.014 eV (0.6% of their mean size) from canonical CCSD(T) on average, and at most 0.04 eV (3%), and bound every complex a little too weakly.", "charges_and_bond_orders": "Charges, Wiberg's bond orders (both in intrinsic atomic orbitals) and frontier levels are ωB97M-V's in SMD. Atoms are numbered by their lines in that point's own structure, and angles are in degrees.", "free_energies": "A free energy adds to each method's energy the zero-point and thermal terms of a rigid rotor and harmonic oscillator, with Grimme's free-rotor entropy for soft modes, at 1 mol/L. Each state is the lowest arrangement that was found for it, with no symmetry number or entropy of conformers, so values are for one bond. Changes of conformer and of hydrogen bonds, the moves of protons away from an intermediate's centre or within the reactants' and products' complexes, and a metal's uptake of water are all taken to be fast.", "barriers_and_rates": "The barrier is the largest rise in free energy along the path, from the separate reactants, their complex, or any intermediate that is reached before that rise's top. B3LYP-D4, with estimated thermal terms, judges which minima off the path are so reached. But where such a minimum seemed deep enough to raise the barrier, and its way in lay within about 30 kJ/mol of that top, ωB97M-V at 25 °C settles it for all methods. Every method's barrier is along the path that is lowest by ωB97M-V, which needn't be its own lowest. Rates are Eyring's, with no tunnelling or recrossing. The continuum is that of pure water at 25 °C at every temperature, which is a rough stand-in for a hot or concentrated bath, and its own entropy is counted in the energy. Bringing molecules together costs a gas's entropy here, so a barrier from the separate reactants probably grows too fast with temperature, by roughly 15 kJ/mol in 100 K, and these rates give no reliable activation energy."}, "known_errors": "These calculations missed their check against measurements, in every method. On 31 measured rates of molecules in water, ωB97M-V's barriers are 13 kJ/mol (17%) off on average, which is over a hundredfold in rate. It orders 49 of 53 clearly different pairs of molecules' rates rightly, but its differences are about as far off as the measured ones are large. Against 19 etch rates of Si, Ge and their compounds, each taken as one site's barrier, it's 27 kJ/mol (30%) off, and orders only 16 of 21 clear pairs rightly, so it doesn't predict selectivities. Its 22 activation energies are 30 kJ/mol (51%) too low on average. No molecule tested an oxidation, fluoride's attack on Si, or any bond of Si or Ge but Si–O, and nothing tested HfO₂, ZrO₂, a low-k film or any III–V compound but AlN. For Si–O bonds, ωB97M-V's barriers are 13 kJ/mol (19%) too high on average for four methylsiloxanes with H₃O⁺ and OH⁻, but 30 (30%) too low against six etch rates of silica. In our own tests, three new searches in place of the one, with an earlier and less thorough way of following them up, moved 102 barriers by 4 kJ/mol (6%) on average, 13 of them by over 10, and by at most 26. Converging and vibrating the structures again in a triple-zeta basis on every atom moved 21 smaller cases' barriers by 1.2 kJ/mol (1.4%) on average, and by at most 4. The forces leave out the grid's response. Adding it, on a finer grid, moved 34 structures' free energies by 0.3 kJ/mol on average (0.4% of a typical barrier), and by at most 3.", "separate_reactants": {"about": "The zero of every level is the cluster alone at 1 mol/L, and the etchant together with its waters at 1 mol/L, each in the continuum. The etchant's waters are arranged as in a further search, for forms with fewer hydrogen bonds, whose softer vibrations lower the free energy. ", "cluster": {"centre": "Si3", "centre's_charge": 1.79, "centre's_neighbours": [{"atoms": "Si3–O7", "group": "O(Si), which leaves", "length_ang": 1.606, "bond_order": 0.75, "charge": -1.01, "hydrogen_bonds_accepted": 0}, {"atoms": "Si3–O2", "group": "O(Si)", "length_ang": 1.607, "bond_order": 0.74, "charge": -1.01, "hydrogen_bonds_accepted": 0, "angle_from_the_leaving_atom": 111}, {"atoms": "Si3–Cl4", "group": "Cl", "length_ang": 2.071, "bond_order": 0.84, "charge": -0.37, "hydrogen_bonds_accepted": 0, "angle_from_the_leaving_atom": 109}, {"atoms": "Si3–O5", "group": "O(Si)", "length_ang": 1.607, "bond_order": 0.75, "charge": -1.01, "hydrogen_bonds_accepted": 0, "angle_from_the_leaving_atom": 109}], "highest_filled_eV": -11.166, "lowest_empty_eV": 0.632, "imaginary_modes_counted_as_real_per_cm": ["17i", "7i"]}, "etchant_with_its_waters": {"molecules": "HF₂⁻ + 3 H₂O", "highest_filled_eV": -11.33, "imaginary_modes_counted_as_real_per_cm": ["52i"]}}, "mechanism": "associative: the centre takes a new group, and the bond breaks afterwards", "lowest_path_found": [{"point": "the reactants' complex", "molecules": "Si₄H₉O₃Cl + HF₂⁻ + 3 H₂O", "free_energy_at_25_C_kJ_per_mol": {"ωB97M-V": 43.9, "PBE0-D3(BJ)": 44.6, "r²SCAN-D4": 37.3, "LC-ωPBE-D3(BJ)": 47.2, "ωB97M-V in C-PCM": 45.8}, "energy_without_thermal_terms_by_ωB97M-V_kJ_per_mol": -37.7, "centre": "Si3", "centre's_charge": 1.78, "centre's_neighbours": [{"atoms": "Si3–O7", "group": "O(Si), which leaves", "length_ang": 1.616, "bond_order": 0.74, "charge": -1.0, "hydrogen_bonds_accepted": 1}, {"atoms": "Si3–O2", "group": "O(Si)", "length_ang": 1.607, "bond_order": 0.75, "charge": -1.01, "hydrogen_bonds_accepted": 0, "angle_from_the_leaving_atom": 111}, {"atoms": "Si3–Cl4", "group": "Cl", "length_ang": 2.072, "bond_order": 0.84, "charge": -0.37, "hydrogen_bonds_accepted": 0, "angle_from_the_leaving_atom": 108}, {"atoms": "Si3–O5", "group": "O(Si)", "length_ang": 1.598, "bond_order": 0.76, "charge": -1.0, "hydrogen_bonds_accepted": 0, "angle_from_the_leaving_atom": 109}]}, {"point": "saddle 1", "what": "Between the two ends of its descents, Si3–F9 forms.", "unstable_mode_per_cm": "109i", "that_mode_mostly_changes": ["Si3–F9"], "free_energy_at_25_C_kJ_per_mol": {"ωB97M-V": 48.1, "PBE0-D3(BJ)": 56.4, "r²SCAN-D4": 42.8, "LC-ωPBE-D3(BJ)": 58.5, "ωB97M-V in C-PCM": 43.9}, "energy_without_thermal_terms_by_ωB97M-V_kJ_per_mol": -40.8, "centre": "Si3", "centre's_charge": 1.77, "centre's_neighbours": [{"atoms": "Si3–O7", "group": "O(Si), which leaves", "length_ang": 1.617, "bond_order": 0.73, "charge": -1.01, "hydrogen_bonds_accepted": 0}, {"atoms": "Si3–O2", "group": "O(Si)", "length_ang": 1.618, "bond_order": 0.74, "charge": -1.0, "hydrogen_bonds_accepted": 0, "angle_from_the_leaving_atom": 116}, {"atoms": "Si3–Cl4", "group": "Cl", "length_ang": 2.135, "bond_order": 0.74, "charge": -0.43, "hydrogen_bonds_accepted": 0, "angle_from_the_leaving_atom": 101}, {"atoms": "Si3–O5", "group": "O(Si)", "length_ang": 1.619, "bond_order": 0.74, "charge": -1.01, "hydrogen_bonds_accepted": 0, "angle_from_the_leaving_atom": 116}, {"atoms": "Si3–F9", "group": "F", "length_ang": 2.36, "bond_order": 0.14, "charge": -0.64, "hydrogen_bonds_accepted": 2, "angle_from_the_leaving_atom": 81}]}, {"point": "intermediate 1", "what": "an adduct", "molecules": "Si₄H₉O₃ClF⁻ + HF + 3 H₂O", "free_energy_at_25_C_kJ_per_mol": {"ωB97M-V": 24.7, "PBE0-D3(BJ)": 32.1, "r²SCAN-D4": 19.7, "LC-ωPBE-D3(BJ)": 39.1, "ωB97M-V in C-PCM": 17.4}, "energy_without_thermal_terms_by_ωB97M-V_kJ_per_mol": -65.6, "centre": "Si3", "centre's_charge": 1.82, "centre's_neighbours": [{"atoms": "Si3–O7", "group": "O(Si), which leaves", "length_ang": 1.632, "bond_order": 0.73, "charge": -1.01, "hydrogen_bonds_accepted": 0}, {"atoms": "Si3–O2", "group": "O(Si)", "length_ang": 1.64, "bond_order": 0.71, "charge": -1.01, "hydrogen_bonds_accepted": 0, "angle_from_the_leaving_atom": 122}, {"atoms": "Si3–Cl4", "group": "Cl", "length_ang": 2.43, "bond_order": 0.46, "charge": -0.61, "hydrogen_bonds_accepted": 0, "angle_from_the_leaving_atom": 89}, {"atoms": "Si3–O5", "group": "O(Si)", "length_ang": 1.648, "bond_order": 0.69, "charge": -1.0, "hydrogen_bonds_accepted": 1, "angle_from_the_leaving_atom": 118}, {"atoms": "Si3–F10", "group": "F", "length_ang": 1.73, "bond_order": 0.47, "charge": -0.6, "hydrogen_bonds_accepted": 1, "angle_from_the_leaving_atom": 92}]}, {"point": "saddle 2", "what": "Between the two ends of its descents, H23 moves from F10 to O7.", "unstable_mode_per_cm": "77i", "that_mode_mostly_changes": ["O7–H23", "F10–H23"], "free_energy_at_25_C_kJ_per_mol": {"ωB97M-V": 35.4, "PBE0-D3(BJ)": 42.7, "r²SCAN-D4": 32.2, "LC-ωPBE-D3(BJ)": 43.9, "ωB97M-V in C-PCM": 39.4}, "energy_without_thermal_terms_by_ωB97M-V_kJ_per_mol": -36.8, "note": "By ωB97M-V, with the thermal terms, it lies under a neighbouring minimum, and so is no barrier from that side.", "centre": "Si3", "centre's_charge": 1.81, "centre's_neighbours": [{"atoms": "Si3–O7", "group": "OH(Si), which leaves", "length_ang": 1.818, "bond_order": 0.46, "charge": -0.9, "hydrogen_bonds_accepted": 0}, {"atoms": "Si3–O2", "group": "O(Si)", "length_ang": 1.636, "bond_order": 0.71, "charge": -1.01, "hydrogen_bonds_accepted": 0, "angle_from_the_leaving_atom": 93}, {"atoms": "Si3–Cl4", "group": "Cl", "length_ang": 2.299, "bond_order": 0.58, "charge": -0.53, "hydrogen_bonds_accepted": 0, "angle_from_the_leaving_atom": 176}, {"atoms": "Si3–O5", "group": "O(Si)", "length_ang": 1.636, "bond_order": 0.7, "charge": -1.0, "hydrogen_bonds_accepted": 0, "angle_from_the_leaving_atom": 88}, {"atoms": "Si3–F9", "group": "F", "length_ang": 1.627, "bond_order": 0.6, "charge": -0.57, "hydrogen_bonds_accepted": 1, "angle_from_the_leaving_atom": 89}], "other_changing_bonds": [{"atoms": "O7–H23", "length_ang": 1.203, "bond_order": 0.41}, {"atoms": "F10–H23", "length_ang": 1.144, "bond_order": 0.4}], "other_imaginary_modes_counted_as_real_per_cm": ["10i"]}, {"point": "intermediate 2", "what": "an adduct", "molecules": "Si₄H₁₀O₃ClF + F⁻ + 3 H₂O", "free_energy_at_25_C_kJ_per_mol": {"ωB97M-V": 42.5, "PBE0-D3(BJ)": 49.4, "r²SCAN-D4": 39.2, "LC-ωPBE-D3(BJ)": 49.9, "ωB97M-V in C-PCM": 46.9}, "energy_without_thermal_terms_by_ωB97M-V_kJ_per_mol": -34.6, "centre": "Si3", "centre's_charge": 1.81, "centre's_neighbours": [{"atoms": "Si3–O7", "group": "OH(Si), which leaves", "length_ang": 1.854, "bond_order": 0.43, "charge": -0.87, "hydrogen_bonds_accepted": 0}, {"atoms": "Si3–O2", "group": "O(Si)", "length_ang": 1.629, "bond_order": 0.71, "charge": -1.01, "hydrogen_bonds_accepted": 0, "angle_from_the_leaving_atom": 92}, {"atoms": "Si3–Cl4", "group": "Cl", "length_ang": 2.265, "bond_order": 0.61, "charge": -0.51, "hydrogen_bonds_accepted": 0, "angle_from_the_leaving_atom": 175}, {"atoms": "Si3–O5", "group": "O(Si)", "length_ang": 1.635, "bond_order": 0.7, "charge": -1.01, "hydrogen_bonds_accepted": 0, "angle_from_the_leaving_atom": 87}, {"atoms": "Si3–F9", "group": "F", "length_ang": 1.625, "bond_order": 0.6, "charge": -0.57, "hydrogen_bonds_accepted": 0, "angle_from_the_leaving_atom": 88}]}, {"point": "saddle 3", "what": "Between the two ends of its descents, Si3–O7 breaks.", "unstable_mode_per_cm": "149i", "that_mode_mostly_changes": ["Si3–O7"], "free_energy_at_25_C_kJ_per_mol": {"ωB97M-V": 54.2, "PBE0-D3(BJ)": 63.7, "r²SCAN-D4": 53.1, "LC-ωPBE-D3(BJ)": 63.3, "ωB97M-V in C-PCM": 62.8}, "energy_without_thermal_terms_by_ωB97M-V_kJ_per_mol": -27.4, "centre": "Si3", "centre's_charge": 1.81, "centre's_neighbours": [{"atoms": "Si3–O7", "group": "OH(Si), which leaves", "length_ang": 2.298, "bond_order": 0.19, "charge": -0.87, "hydrogen_bonds_accepted": 0}, {"atoms": "Si3–O2", "group": "O(Si)", "length_ang": 1.608, "bond_order": 0.76, "charge": -1.0, "hydrogen_bonds_accepted": 0, "angle_from_the_leaving_atom": 82}, {"atoms": "Si3–Cl4", "group": "Cl", "length_ang": 2.13, "bond_order": 0.76, "charge": -0.42, "hydrogen_bonds_accepted": 0, "angle_from_the_leaving_atom": 176}, {"atoms": "Si3–O5", "group": "O(Si)", "length_ang": 1.613, "bond_order": 0.73, "charge": -1.01, "hydrogen_bonds_accepted": 0, "angle_from_the_leaving_atom": 80}, {"atoms": "Si3–F9", "group": "F", "length_ang": 1.606, "bond_order": 0.62, "charge": -0.56, "hydrogen_bonds_accepted": 0, "angle_from_the_leaving_atom": 80}]}, {"point": "the products' complex", "molecules": "Si₃H₆O₂ClF₂⁻ + SiH₄O + 3 H₂O", "free_energy_at_25_C_kJ_per_mol": {"ωB97M-V": 0.0, "PBE0-D3(BJ)": 10.8, "r²SCAN-D4": 0.1, "LC-ωPBE-D3(BJ)": 16.6, "ωB97M-V in C-PCM": -0.4}, "energy_without_thermal_terms_by_ωB97M-V_kJ_per_mol": -89.6, "centre": "Si3", "centre's_charge": 1.89, "centre's_neighbours": [{"atoms": "Si3–O7", "group": "OH(Si), which leaves", "length_ang": 4.117, "bond_order": 0, "charge": -0.91, "hydrogen_bonds_accepted": 1}, {"atoms": "Si3–O2", "group": "O(Si)", "length_ang": 1.626, "bond_order": 0.73, "charge": -1.01, "hydrogen_bonds_accepted": 0}, {"atoms": "Si3–Cl4", "group": "Cl", "length_ang": 2.446, "bond_order": 0.44, "charge": -0.6, "hydrogen_bonds_accepted": 0}, {"atoms": "Si3–O5", "group": "O(Si)", "length_ang": 1.624, "bond_order": 0.73, "charge": -1.01, "hydrogen_bonds_accepted": 0}, {"atoms": "Si3–F9", "group": "F", "length_ang": 1.619, "bond_order": 0.61, "charge": -0.58, "hydrogen_bonds_accepted": 0}, {"atoms": "Si3–F10", "group": "F", "length_ang": 1.698, "bond_order": 0.49, "charge": -0.59, "hydrogen_bonds_accepted": 2}]}], "barrier": {"at_25_C_kJ_per_mol": {"ωB97M-V": 54.2, "PBE0-D3(BJ)": 63.7, "r²SCAN-D4": 53.1, "LC-ωPBE-D3(BJ)": 63.3, "ωB97M-V in C-PCM": 62.8}, "range_over_the_methods_kJ_per_mol": 10.6, "that_range_as_percent_of_ωB97M-V's_barrier": 20, "by_ωB97M-V_it_runs": "from the separate reactants to saddle 3", "its_parts_by_ωB97M-V_kJ_per_mol": {"energy_in_a_vacuum": -59.2, "the_continuum": 31.8, "zero_point_energy": 13.3, "thermal_enthalpy": -4.2, "minus_T_times_entropy": 72.5}, "the_same_rise_by_the_structures'_B3LYP-D4_kJ_per_mol": 77.7}, "rates": [{"celsius": 25, "barrier_by_ωB97M-V_kJ_per_mol": 54.2, "log10_of_the_rate_per_second_with_1_mol_per_L_of_etchant": {"ωB97M-V": 3.3, "PBE0-D3(BJ)": 1.6, "r²SCAN-D4": 3.5, "LC-ωPBE-D3(BJ)": 1.7, "ωB97M-V in C-PCM": 1.8}, "log10_of_the_dilute_rate_constant_from_the_separate_reactants_by_ωB97M-V_L_per_mol_s": 3.3}, {"celsius": 80, "barrier_by_ωB97M-V_kJ_per_mol": 66.6, "log10_of_the_rate_per_second_with_1_mol_per_L_of_etchant": {"ωB97M-V": 3.0, "PBE0-D3(BJ)": 1.6, "r²SCAN-D4": 3.2, "LC-ωPBE-D3(BJ)": 1.7, "ωB97M-V in C-PCM": 1.7}}], "net_reaction": {"about": "That bond's reaction with the neutral reagent, between separate molecules in the continuum with no explicit water, each at 1 mol/L but for water, which is pure. Against eight measured equilibria, ωB97M-V's net reactions are 28 kJ/mol (109%) too favourable for the four in which HF replaces a borate's OH, and 6 (47%) off on average for the rest. Against the NBS tables (Wagman et al., J. Phys. Chem. Ref. Data 11, Suppl. 2, 1982), ωB97M-V in SMD hydrates a lone HF 14 kJ/mol (43%) too weakly, and a water 4 kJ/mol (16%) too strongly, which by itself makes the side with HF too high.", "smiles": "F + [SiH3]O[Si](Cl)(O[SiH3])O[SiH3] >> F[Si](Cl)(O[SiH3])O[SiH3] + O[SiH3]", "free_energy_at_25_C_kJ_per_mol": {"ωB97M-V": -19.7, "PBE0-D3(BJ)": -17.1, "r²SCAN-D4": -22.8, "LC-ωPBE-D3(BJ)": -15.2, "CCSD(T)": -18.3, "ωB97M-V in C-PCM": -16.5}, "energy_without_thermal_terms_by_ωB97M-V_kJ_per_mol": -16.1}, "other_saddles_or_held_points": {"about": "These are the structures' own B3LYP-D4 energies, with no thermal terms, above the reactants' complex. None is on the paths above.", "list": [{"between": ["an adduct", "an adduct"], "is_a_saddle": true, "energy_kJ_per_mol": -6.6, "changing_bonds_ang": ["O–H 1.20", "O–H 1.22"]}, {"between": ["an adduct", "an adduct"], "is_a_saddle": true, "energy_kJ_per_mol": -4.2, "changing_bonds_ang": ["O–H 1.20", "O–H 1.22"]}, {"between": ["the products' complex", "an adduct"], "is_a_saddle": true, "energy_kJ_per_mol": 12.2, "changing_bonds_ang": ["Si–Cl 2.35", "Si–O 2.51"]}, {"between": ["the products' complex", "a side reaction's product"], "is_a_saddle": true, "energy_kJ_per_mol": 33.3, "changing_bonds_ang": ["Si–O 2.33", "O–H 1.03", "F–H 1.42"]}, {"between": ["intermediate 1", "a side reaction's product"], "is_a_saddle": true, "energy_kJ_per_mol": 37.0, "changing_bonds_ang": ["Si–Cl 2.21", "Si–F 2.22", "F–H 1.08", "O–H 1.28"]}, {"between": ["intermediate 1", "an adduct"], "is_a_saddle": true, "energy_kJ_per_mol": 38.2, "changing_bonds_ang": ["Si–F 2.22", "F–H 1.08", "O–H 1.28"]}, {"between": ["intermediate 1", "an adduct"], "is_a_saddle": true, "energy_kJ_per_mol": 41.1, "changing_bonds_ang": ["Si–F 2.30", "F–H 1.16", "O–H 1.19"]}, {"between": ["intermediate 1", "an adduct"], "is_a_saddle": true, "energy_kJ_per_mol": 41.4, "changing_bonds_ang": ["Si–F 2.29", "F–H 1.15", "O–H 1.20"]}]}, "starts_in_the_search": 8242, "series": ["Si(OSiH₃)₂R–OSiH₃, in which what changes is the group R on the centre", "Si(OSiH₃)₂Cl–OSiH₃ with each etchant"], "structures_ang": {"the separate cluster": ["Si -2.147 -0.123 1.710", "O -0.904 -0.178 0.624", "Si 0.536 0.230 0.038", "Cl 1.531 1.336 1.479", "O 0.398 1.128 -1.287", "Si -0.341 2.349 -2.125", "O 1.414 -1.072 -0.302", "Si 2.034 -2.541 0.139", "H -3.301 0.547 1.069", "H -2.501 -1.512 2.077", "H -1.717 0.632 2.909", "H 0.199 3.647 -1.661", "H -0.042 2.149 -3.559", "H -1.802 2.292 -1.888", "H 2.637 -3.148 -1.068", "H 3.063 -2.338 1.184", "H 0.944 -3.398 0.659"], "the reactants' complex": ["Si -0.321 -0.873 -3.121", "O -0.154 0.343 -2.007", "Si 0.788 1.088 -0.939", "Cl 1.755 2.634 -1.922", "O 1.888 0.118 -0.304", "Si 3.221 -0.841 -0.160", "O -0.091 1.728 0.256", "Si -1.234 2.867 0.659", "F 0.877 -2.284 1.566", "F -0.517 -2.377 -0.239", "O 0.515 0.087 2.737", "O -2.314 -0.024 2.751", "O -2.668 -0.870 0.105", "H 0.784 -1.846 -2.980", "H -0.268 -0.256 -4.468", "H -1.635 -1.518 -2.925", "H 4.320 -0.226 -0.944", "H 2.929 -2.187 -0.696", "H 3.607 -0.907 1.265", "H -1.164 3.057 2.122", "H -2.571 2.380 0.253", "H -0.918 4.130 -0.045", "H 0.189 -2.329 0.658", "H 0.692 -0.789 2.318", "H 0.551 0.714 1.996", "H -1.860 -1.416 -0.062", "H -1.335 0.025 2.823", "H -2.467 -0.299 1.819", "H -2.600 -0.129 -0.514"], "saddle 1": ["Si 0.364 0.299 -2.552", "O 1.126 -0.931 -1.746", "Si 0.931 -1.823 -0.410", "Cl 2.388 -3.342 -0.775", "O -0.399 -2.738 -0.290", "Si -2.005 -2.541 0.069", "O 1.481 -1.184 0.970", "Si 2.739 -1.200 2.037", "F -0.725 -0.175 -0.078", "F 2.676 2.042 0.603", "O -1.437 3.592 0.414", "O 0.382 1.720 1.279", "O -2.751 1.399 -0.561", "H 1.106 0.418 -3.834", "H -1.041 -0.037 -2.863", "H 0.468 1.590 -1.842", "H -2.217 -1.934 1.400", "H -2.731 -1.808 -0.989", "H -2.541 -3.927 0.110", "H 2.469 -0.162 3.055", "H 2.821 -2.527 2.692", "H 4.014 -0.914 1.341", "H 1.699 1.908 0.875", "H -1.129 4.121 -0.338", "H -1.985 2.868 0.014", "H -0.185 2.483 1.007", "H -0.007 0.939 0.788", "H -2.025 0.741 -0.387", "H -3.485 1.125 0.009"], "intermediate 1": ["Si -1.951 0.412 -3.559", "O -1.035 -0.613 -2.644", "Si -0.254 -0.528 -1.205", "Cl 0.350 -2.859 -1.530", "O 1.359 -0.191 -1.171", "Si 2.326 0.922 -1.918", "O -0.985 -0.956 0.190", "Si -1.509 -2.258 1.054", "F -1.201 1.321 3.179", "F -0.684 1.134 -0.988", "O 0.184 2.143 1.401", "O 2.137 0.280 1.658", "O 0.569 -0.766 3.678", "H -2.369 -0.348 -4.760", "H -1.166 1.597 -3.978", "H -3.156 0.853 -2.816", "H 2.357 2.187 -1.147", "H 3.691 0.353 -1.983", "H 1.822 1.189 -3.286", "H -2.397 -3.121 0.242", "H -0.389 -3.052 1.605", "H -2.297 -1.700 2.180", "H -0.206 1.896 0.535", "H -0.635 1.696 2.394", "H 0.986 1.555 1.480", "H 1.954 -0.211 0.837", "H 1.653 -0.204 2.369", "H -0.122 -0.073 3.628", "H 0.970 -0.656 4.554"], "saddle 2": ["Si 0.781 -0.198 2.476", "O 1.240 0.591 1.096", "Si 1.257 0.297 -0.513", "Cl 3.396 1.119 -0.690", "O 1.721 -1.145 -1.131", "Si 3.029 -2.039 -1.605", "O -0.456 -0.313 -0.507", "Si -0.972 -1.813 -1.063", "F 0.783 1.527 -1.467", "F -2.096 1.231 0.147", "O -1.928 2.314 -2.425", "O -3.567 -0.003 2.114", "O -0.575 3.211 1.387", "H 0.969 -1.658 2.301", "H 1.637 0.298 3.576", "H -0.639 0.085 2.784", "H 4.010 -2.164 -0.504", "H 3.667 -1.450 -2.803", "H 2.492 -3.378 -1.942", "H -0.661 -1.986 -2.497", "H -0.383 -2.902 -0.257", "H -2.440 -1.790 -0.870", "H -1.300 0.471 -0.163", "H -2.164 2.008 -1.528", "H -0.973 2.141 -2.464", "H -2.905 -0.238 2.781", "H -3.051 0.452 1.417", "H 0.293 2.780 1.380", "H -1.165 2.550 0.971"], "intermediate 2": ["Si 1.029 -0.115 2.520", "O 1.400 0.567 1.064", "Si 1.333 0.290 -0.541", "Cl 3.465 0.991 -0.850", "O 1.649 -1.178 -1.190", "Si 2.859 -2.138 -1.785", "O -0.435 -0.258 -0.434", "Si -1.033 -1.773 -0.881", "F 0.829 1.535 -1.453", "F -1.971 1.363 0.365", "O -1.958 2.510 -2.111", "O -3.752 -0.058 1.815", "O -0.425 3.160 1.689", "H 1.704 -1.431 2.630", "H 1.522 0.798 3.574", "H -0.434 -0.302 2.655", "H 3.921 -2.333 -0.773", "H 3.425 -1.560 -3.024", "H 2.220 -3.438 -2.091", "H -0.841 -2.004 -2.326", "H -0.396 -2.831 -0.072", "H -2.477 -1.695 -0.566", "H -1.152 0.487 -0.054", "H -2.077 2.151 -1.206", "H -1.030 2.305 -2.304", "H -3.736 -0.928 1.390", "H -3.113 0.477 1.292", "H 0.474 2.888 1.449", "H -1.002 2.520 1.217"], "saddle 3": ["Si 0.419 0.295 2.625", "O 1.334 0.834 1.349", "Si 1.663 0.519 -0.193", "Cl 3.531 1.524 -0.380", "O 2.073 -0.976 -0.641", "Si 3.338 -1.939 -1.113", "O -0.395 -0.499 -0.109", "Si -0.631 -2.083 -0.558", "F 0.868 1.388 -1.286", "F -2.335 1.050 -0.336", "O -3.848 0.248 1.682", "O -1.752 1.123 -2.940", "O -1.176 3.335 0.379", "H -0.972 0.780 2.518", "H 0.455 -1.182 2.698", "H 1.049 0.868 3.837", "H 4.374 -1.953 -0.056", "H 3.906 -1.429 -2.380", "H 2.781 -3.294 -1.307", "H -0.211 -2.321 -1.958", "H 0.132 -2.965 0.351", "H -2.081 -2.373 -0.434", "H -1.190 0.136 -0.187", "H -3.246 0.250 2.441", "H -3.288 0.556 0.927", "H -2.034 1.115 -1.994", "H -0.785 1.132 -2.887", "H -1.608 2.487 0.111", "H -0.373 3.375 -0.160"], "the products' complex": ["Si 2.733 2.081 0.004", "O 1.966 0.627 -0.153", "Si 1.404 -0.439 -1.245", "Cl 1.554 1.304 -2.953", "O -0.181 -0.576 -1.569", "Si -1.392 -0.072 -2.570", "O -1.181 0.353 1.859", "Si -1.010 1.933 1.399", "F 2.462 -1.234 -2.178", "F 1.389 -1.720 -0.129", "O 0.990 -1.034 2.510", "O -2.866 -1.575 0.862", "O -0.885 -3.435 0.203", "H 3.125 2.174 1.430", "H 3.951 2.129 -0.836", "H 1.838 3.211 -0.322", "H -1.646 1.379 -2.453", "H -1.101 -0.435 -3.976", "H -2.604 -0.804 -2.126", "H 0.185 2.527 2.049", "H -0.875 2.061 -0.070", "H -2.232 2.652 1.831", "H -1.601 -2.795 0.419", "H -2.309 -0.830 1.192", "H -0.367 -0.169 2.115", "H -3.255 -1.249 0.036", "H 0.758 -1.828 3.016", "H -0.110 -2.873 0.026", "H 1.259 -1.363 1.629"]}, "run_times": ["search by a learned potential (OrbMol-v2) plus a model of solvation (29 atoms): 705 s on 32 vCPUs (Intel Xeon).", "convergence of saddles, with the descents to their ends, by B3LYP-D4 in C-PCM water, in PySCF, 10 runs (29 atoms): 610 to 1,970 s each on 16 vCPUs (AMD EPYC, Intel Xeon).", "relaxation of the lowest candidates by B3LYP-D4 in C-PCM water, in PySCF, 5 runs (29 atoms): 67 to 765 s each on 16 vCPUs (AMD EPYC, Intel Xeon).", "vibrations by B3LYP-D4 in C-PCM water, in PySCF, 7 runs (29 atoms): 726 to 1,028 s each on 32 vCPUs (AMD EPYC, Intel Xeon).", "def2-TZVPD single points in PySCF, in four functionals in SMD water, and in ωB97M-V also in C-PCM and a vacuum, 11 runs (29 atoms): 699 to 1,057 s each on 8 vCPUs (AMD EPYC, Intel Xeon).", "search by a learned potential (OrbMol-v2) plus a model of solvation, 3 runs (12 to 17 atoms): 133 to 333 s each on 16 vCPUs (AMD EPYC).", "relaxation of the lowest candidates by B3LYP-D4 in C-PCM water, in PySCF (17 atoms): 188 s on 8 vCPUs (AMD EPYC).", "vibrations by B3LYP-D4 in C-PCM water, in PySCF, 2 runs (13 to 17 atoms): 130 to 233 s each on 16 vCPUs (AMD EPYC).", "relaxation of the lowest candidates by B3LYP-D4 in C-PCM water, in PySCF, 4 runs (2 to 13 atoms): 12 to 265 s each on 4 vCPUs (AMD EPYC).", "vibrations by B3LYP-D4 in C-PCM water, in PySCF, 3 runs (2 to 12 atoms): 7 to 189 s each on 4 vCPUs (AMD EPYC).", "search by a learned potential (OrbMol-v2) plus a model of solvation, 2 runs (2 to 6 atoms): 11 to 18 s each on 4 vCPUs (AMD EPYC).", "def2-TZVPD single points in PySCF, in four functionals in SMD water, and in ωB97M-V also in C-PCM and a vacuum, 5 runs (2 to 17 atoms): 11 to 267 s each on 4 vCPUs (AMD EPYC, Intel Xeon)."]}